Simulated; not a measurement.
{"formula": "LiLa2PtO6", "space_group": "P2_1/c", "property": "magnetic ground state among collinear orders", "method": {"name": "r²SCAN", "program": "dft", "known_error": "On oxides and halides that come out as metals without a U in our tests, it told rightly whether a magnet has a net moment or is an antiferromagnet in 25 of 44, and gave moments to 32 of 38 that have no magnetic order. Its competing phases and elements may have used any of our builds. Put on one zero, their energies agreed within 0.13 meV per atom in nine of ten, but about one magnetic run in fifty ended in another state."}, "notes": ["The moments are spins alone, and a site's is that within a sphere whose radius is about 0.4 of its atom's shortest bond.", "A label such as O1 counts that element's sites, in the structure's order.", "The values with spin–orbit coupling rest on a further run, with no atom moved and the spins started along c. All the others leave it out.", "Without a U, r²SCAN can turn an insulating oxide or halide with moments into a metal.", "The magnetic orders were compared without spin–orbit coupling, which is strong on Pt, and can change which is lowest.", "r²SCAN can give a metal moments that are too large, or that the real one lacks, and can choose the wrong order."], "caution": "Some of these results are doubtful; see the notes after them.", "values": {"magnetic_order": "ferromagnetic", "kind_of_order_is_decided_in_this_method": false, "net_moment_μB_per_formula_unit": 1.0, "magnetisation_T": 0.094, "site_moments_μB": {"Pt": 0.31, "O1": 0.07, "O2": 0.11, "O3": 0.1}, "spin_polarisation_at_fermi_level_percent": -94, "whole_band_gap_of_the_insulating_spin_eV": 3.15, "with_spin_orbit": {"sizes_of_spin_moments_μB": {"Pt": 0.22}, "net_spin_moment_μB_per_formula_unit": 0.68}, "without_it_on_the_same_k_points": {"sizes_of_spin_moments_μB": {"Pt": 0.31}, "net_spin_moment_μB_per_formula_unit": 1.0}, "list_of_orders": [{"order": "parallel spins", "energy_meV_per_magnetic_atom": 0}, {"order": "spins opposed in all of the Pt–Pt pairs at 5.55 Å, all at 5.57 Å and none at 5.69 Å", "energy_meV_per_magnetic_atom": 2.1}, {"order": "spins opposed in all of the Pt–Pt pairs at 5.55 Å, half at 5.57 Å and none at 5.69 Å", "energy_meV_per_magnetic_atom": 6.1}, {"order": "spins opposed in none of the Pt–Pt pairs at 5.55 Å, half at 5.57 Å and none at 5.69 Å", "energy_meV_per_magnetic_atom": 6.9}]}, "structure": {"cell": {"a": 5.55, "b": 5.688, "c": 9.571, "beta": 125.03}, "sites": [["Li", "2a", 0, 0, 0], ["La", "4e", 0.2373, 0.0518, 0.7481], ["Pt", "2d", 0.5, 0, 0.5], ["O", "4e", 0.1667, 0.2002, 0.4554], ["O", "4e", 0.2636, 0.7152, 0.4586], ["O", "4e", 0.3331, 0.0187, 0.2543]], "relaxed_in": "r²SCAN", "starting_structure": "a calculated one from the Alexandria database"}, "ground_state": {"method": "r²SCAN", "program": "dft", "energy_above_hull_meV_per_atom": 0}, "notes_on_the_results": {"notes": ["By their coarse meshes of k-points, the list's energies can be several meV off.", "The polarisation is averaged over about 0.1 eV, and is negative since it favours the minority spin.", "The magnetic order is undecided, since the lowest states are too close to rank with confidence. One of them has opposed spins and no net moment, and the values are for another.", "This is the lowest state found from ten collinear starts. The list's distances and energies, per Pt, are from rougher runs with fewer k-points, on the structure relaxed from parallel spins. With the two compared states relaxed and with the full k-points, the best other state lies 1.9 meV per Pt higher. The list leaves out further states, from +8.7 up.", "It is a half-metal, with its gap in the majority spin. The polarisation's average reaches an edge of that gap, so the polarisation isn't a half-metal's 100% in the other spin, and the crystal may only be near one."]}}